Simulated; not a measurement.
{"formula": "Na3Mg2SbSe6", "space_group": "C2/m", "property": "electric field gradients and quadrupole couplings", "method": {"name": "r²SCAN", "program": "dft", "known_error": "In our tests on 74 crystals, 83 quadrupole couplings of various elements lay typically 10% from the measured ones, and within 25% four times in five, though small ones can be far off."}, "notes": ["The gradients are for atoms at rest. Vzz is the tensor's principal value of largest size. A coupling is the size of eQVzz/h, for the isotope's tabulated quadrupole moment Q (Stone, IAEA, INDC(NDS)-0833, 2021). A site's number counts its element's sites in the structure's order.", "Spin–orbit coupling is left out, which can move the gradients at and beside Sb. In our tests it moved some heavy elements' by next to nothing, and Bi's in Bi₂Se₃ by over half."], "caution": "The crystal's structure or ground state is in some doubt; see the notes after the results.", "structure": {"cell": {"a": 6.827, "b": 11.822, "c": 7.293, "beta": 108.18}, "sites": [["Na", "2a", 0, 0, 0], ["Na", "4g", 0, 0.3369, 0], ["Mg", "4h", 0, 0.1669, 0.5], ["Sb", "2d", 0, 0.5, 0.5], ["Se", "4i", 0.2471, 0, 0.715], ["Se", "8j", 0.2345, 0.3377, 0.7182]], "relaxed_in": "r²SCAN", "starting_structure": "a calculated one from the Alexandria database"}, "values": {"sites": {"Na1": {"Vzz_1e21_V_per_m2": 0.77, "asymmetry": 0.54, "isotope": "23Na", "quadrupole_coupling_size_MHz": 1.94, "highest_NQR_line_MHz": 1.02}, "Na2": {"Vzz_1e21_V_per_m2": -0.48, "asymmetry": 0.43, "isotope": "23Na", "quadrupole_coupling_size_MHz": 1.22, "highest_NQR_line_MHz": 0.627}, "Mg": {"Vzz_1e21_V_per_m2": 0.152, "asymmetry": 0.38, "isotope": "25Mg", "quadrupole_coupling_size_MHz": 0.731, "highest_NQR_line_MHz": 0.214}, "Sb": {"Vzz_1e21_V_per_m2": -0.77, "asymmetry": 0.37, "Vzz_axis": "at 19° to its shortest bond (to Se)", "isotope": "121Sb", "quadrupole_coupling_size_MHz": 10.1, "highest_NQR_line_MHz": 2.94}, "Se1": {"Vzz_1e21_V_per_m2": 30.9, "asymmetry": 0.09}, "Se2": {"Vzz_1e21_V_per_m2": 29.8, "asymmetry": 0.06}}}, "ground_state": {"method": "r²SCAN", "program": "dft", "energy_above_hull_meV_per_atom": 7, "magnetic_order": "none"}, "notes_on_the_results": {"notes": ["By Löwdin's projections, Sb's p orbital along the axis of Vzz holds 0.85 electrons, and the two across it 0.85 each on average. These counts move charge from anions to cations, so they compare only between sites with like neighbours, and to about 0.03 electron. In our tests an imbalance of under 0.2 electron followed the gradient poorly.", "The remaining notes are on the crystal's structure and ground state.", "Without spin–orbit coupling, a narrow gap in r²SCAN of a compound of Sb, Te, Hg or Tl can be too wide as well as too narrow."]}, "run_times": {"this_property": ["r²SCAN single point with electric field gradients (12 atoms, 160 k-points): 39 s on 4 vCPUs (Intel Xeon).", "r²SCAN single point (12 atoms, 160 k-points): 63 s on 4 vCPUs (Intel Xeon).", "Together these used 6.8 vCPU-minutes."]}}